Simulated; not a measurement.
{"formula": "ScZr2NbZn8", "space_group": "R3m", "property": "electric field gradients and quadrupole couplings", "method": {"name": "r²SCAN", "program": "dft", "known_error": "In our tests on 74 crystals, none a known magnet or with a U, 83 quadrupole couplings lay typically 10% from the measured ones, but small ones can be far off, and in four salts with nearly degenerate d orbitals Fe's Mössbauer splittings were mostly 1.6 to 3 times too large."}, "notes": ["The gradients are for atoms at rest. Vzz is the tensor's principal value of largest size. A coupling is the size of eQVzz/h, for the isotope's tabulated quadrupole moment Q (Stone, IAEA, INDC(NDS)-0833, 2021). A site's number counts its element's sites in the structure's order.", "The gradients are those of the magnetic state, whose order, uneven filling of the orbitals or slight distortion can give a site a gradient or an asymmetry that the structure's symmetry forbids. Where it makes a site's atoms differ, the largest is given. An NQR line leaves out the hyperfine field of that order, which would split it.", "The remaining notes are on the crystal's structure and ground state.", "r²SCAN can give a metal moments that are too large, or that the real one lacks, and can choose the wrong order."], "caution": "The crystal's structure or ground state is in some doubt; see the notes after the results.", "values": {"sites": {"Sc": {"Vzz_1e21_V_per_m2": -0.04, "asymmetry": 0.0, "isotope": "45Sc", "quadrupole_coupling_size_MHz": 0.217, "highest_NQR_line_MHz": 0.047}, "Zr1": {"Vzz_1e21_V_per_m2": 0.9, "asymmetry": 0.0, "isotope": "91Zr", "quadrupole_coupling_size_MHz": 3.83, "highest_NQR_line_MHz": 1.15}, "Zr2": {"Vzz_1e21_V_per_m2": -2.47, "asymmetry": 0.0, "isotope": "91Zr", "quadrupole_coupling_size_MHz": 10.5, "highest_NQR_line_MHz": 3.16}, "Nb": {"Vzz_1e21_V_per_m2": -3.24, "asymmetry": 0.0, "Vzz_axis": "along c (towards a neighbouring Zr)", "isotope": "93Nb", "quadrupole_coupling_size_MHz": 25.1, "highest_NQR_line_MHz": 4.18}, "Zn1": {"Vzz_1e21_V_per_m2": 2.78, "asymmetry": 0.0, "isotope": "67Zn", "quadrupole_coupling_size_MHz": 8.2, "highest_NQR_line_MHz": 2.46}, "Zn2": {"Vzz_1e21_V_per_m2": 4.66, "asymmetry": 0.0, "isotope": "67Zn", "quadrupole_coupling_size_MHz": 13.7, "highest_NQR_line_MHz": 4.12}, "Zn3": {"Vzz_1e21_V_per_m2": 3.38, "asymmetry": 0.35, "isotope": "67Zn", "quadrupole_coupling_size_MHz": 9.97, "highest_NQR_line_MHz": 2.92}, "Zn4": {"Vzz_1e21_V_per_m2": 3.44, "asymmetry": 0.23, "isotope": "67Zn", "quadrupole_coupling_size_MHz": 10.1, "highest_NQR_line_MHz": 3.01}}}, "structure": {"cell": {"a": 5.139, "c": 25.337}, "sites": [["Sc", "3a", 0, 0, 0], ["Zr", "3a", 0, 0, 0.1275], ["Zr", "3a", 0, 0, 0.6216], ["Nb", "3a", 0, 0, 0.4977], ["Zn", "3a", 0, 0, 0.3119], ["Zn", "3a", 0, 0, 0.8123], ["Zn", "9b", 0.166, 0.834, 0.3959], ["Zn", "9b", 0.1667, 0.8333, 0.8948]], "relaxed_in": "r²SCAN", "starting_structure": "a calculated one, made by putting other elements into a structure from the Materials Project or the Crystallography Open Database and relaxing it with the learned potential PET-OMat"}, "ground_state": {"method": "r²SCAN", "program": "dft", "energy_above_hull_meV_per_atom": 30, "magnetic_order": "antiferromagnetic", "kind_of_order_is_decided_in_this_method": false}, "notes_on_the_results": {"notes": ["By Löwdin's projections, Nb's d orbitals hold 4.83 electrons, and dxy + dx²−y² − (dxz + dyz)/2 − dz² is −0.16, with z along the axis of Vzz. These counts move charge from anions to cations, so they compare only between sites with like neighbours, and to about 0.03 electron. A positive imbalance makes Vzz more positive, but uneven p orbitals, which aren't counted, often outweigh it.", "At Sc, Zr1, Zr2, Zn1, Zn2, Zn3 and Zn4, a coarser mesh of k-points may change the gradient by up to a quarter, or by 0.04 × 10²¹ V/m² where it is small.", "The remaining notes are on the crystal's structure and ground state.", "The magnetic order is undecided, since the lowest states are too close to rank with confidence."]}, "run_times": {"this_property": ["r²SCAN single point with electric field gradients, 2 runs (24 atoms, spin-polarised): 2.5 min (256 k-points) and 3.7 min (675 k-points) on 16 vCPUs (AMD EPYC).", "r²SCAN single point (24 atoms, 256 k-points, spin-polarised): 2.2 min on 16 vCPUs (AMD EPYC).", "Together these used 2.2 vCPU-hours."]}}